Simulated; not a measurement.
{"formula": "HfRuSi", "space_group": "P-62m", "property": "phonon spectrum", "method": {"name": "harmonic phonons by finite displacements in r²SCAN", "program": "Our DFT code for the forces and phonopy 4.13 for the interpolation, with our own scripts for the force constants and sums", "known_error": "In our tests of r²SCAN, 11 of 136 crystals with a measured structure had an imaginary mode, and in 7 crystals whose lowest mode was at 20i to 73i cm⁻¹, VASP's lay within 9 cm⁻¹ of it."}, "notes": ["The force constants are from frozen waves at 4 distinct wavevectors, on a superlattice that is at least 7 Å across.", "The electrons are smeared by 0.15 eV, which weakens any anomaly that comes from the Fermi surface.", "The zone's boundary is listed only where a wave doubles the cell.", "In a metal an imaginary mode can depend on the functional: in our test on a compound without moments, one of about 70i cm⁻¹ in r²SCAN was a real 75 in PBEsol.", "The k-points can move a metal's low modes far: in our tests a denser mesh raised one by half in one metal, and made a large imaginary one real in another.", "The dispersion's lines are in the reciprocal axes of the conventional cell, and run from Γ up to the wave that doubles the primitive cell. A point with * is interpolated, which is least sure for the lowest branches, and can make a real mode imaginary. On a superlattice under 10 Å across, a low mode with * can be off by half or more, as one was in our test of HfVGe.", "A negative frequency is an imaginary one.", "The values leave out spin–orbit coupling.", "The remaining notes are on the crystal's structure and ground state.", "A real form can lie above another if it is made at high pressure or temperature. DFT can also misrank two forms, as r²SCAN puts rutile above anatase, and hcp Co above bcc."], "caution": "Some of these results are doubtful; see the notes after them.", "values": {"has_imaginary_modes": true, "most_imaginary_frequency_cm-1": -84, "most_imaginary_at": "L", "highest_frequency_cm-1": 417, "optical_frequencies_at_gamma_cm-1": [96, 102, 102, 121, 127, 127, 144, 153, 153, 156, 156, 190, 226, 226, 255, 338, 356, 357, 357, 374, 374, 380, 380, 403], "frequencies_at_zone_boundary_cm-1": {"L": [-84, -70, 59, 90, 108, 116, 116, 120, 125, 127, 142, 150, 150, 156, 157, 203, 209, 217, 357, 360, 365, 373, 382, 384, 389, 389, 416], "A": [-50, -50, 92, 92, 106, 107, 110, 111, 111, 131, 131, 139, 139, 152, 169, 220, 220, 221, 356, 356, 367, 367, 380, 386, 386, 392, 416], "M": [79, 82, 88, 92, 99, 115, 119, 126, 127, 143, 145, 152, 154, 171, 184, 203, 227, 255, 343, 348, 354, 356, 374, 376, 376, 378, 403]}, "dispersion_cm-1": {"(ζ, 0, 0)": {"ζ = 0": [0, 0, 0, 96, 102, 102, 121, 127, 127, 144, 153, 153, 156, 156, 190, 226, 226, 255, 338, 357, 357, 357, 374, 374, 380, 380, 403], "ζ = 1/4*": [49, 50, 77, 97, 101, 101, 121, 127, 130, 141, 150, 153, 154, 166, 181, 214, 229, 257, 340, 353, 355, 356, 374, 375, 378, 379, 403], "ζ = 1/2": [79, 82, 88, 92, 99, 115, 119, 126, 127, 143, 145, 152, 154, 171, 184, 203, 227, 255, 343, 348, 354, 356, 374, 376, 376, 378, 403]}, "(ζ, ζ, 0)": {"ζ = 0": [0, 0, 0, 96, 102, 102, 121, 127, 127, 144, 153, 153, 156, 156, 190, 226, 226, 255, 338, 357, 357, 357, 374, 374, 380, 380, 403], "ζ = 1/3*": [85, 85, 87, 100, 100, 100, 127, 132, 132, 135, 148, 148, 168, 168, 170, 218, 218, 252, 345, 345, 355, 355, 373, 376, 376, 378, 403], "ζ = 1/2": [79, 82, 88, 92, 99, 115, 119, 126, 127, 143, 145, 152, 154, 171, 184, 203, 227, 255, 343, 348, 354, 356, 374, 376, 376, 378, 403]}, "(0, 0, ζ)": {"ζ = 0": [0, 0, 0, 96, 102, 102, 121, 127, 127, 144, 153, 153, 156, 156, 190, 226, 226, 255, 338, 357, 357, 357, 374, 374, 380, 380, 403], "ζ = 1/4*": [62, 62, 91, 104, 104, 106, 111, 111, 120, 120, 124, 127, 150, 150, 179, 224, 224, 238, 357, 357, 367, 368, 371, 371, 382, 382, 409], "ζ = 1/2": [-50, -50, 92, 92, 106, 107, 110, 111, 111, 131, 131, 139, 139, 152, 169, 220, 220, 221, 356, 356, 367, 367, 380, 386, 386, 392, 416]}}, "density_of_states": {"bin_width_cm-1": 25, "percent_of_modes": [0, 1, 4, 8, 14, 15, 9, 1, 7, 3, 1, 0, 0, 1, 16, 12, 4], "percent_imaginary": 2.5}, "mean_frequency_cm-1": null, "zero_point_energy_meV_per_atom": null, "vibrational_entropy_J_per_K_mol_atoms": null, "isochoric_heat_capacity_J_per_K_mol_atoms": null}, "structure": {"cell": {"a": 6.626, "c": 3.671}, "sites": [["Hf", "3f", 0.415, 0, 0], ["Ru", "3g", 0.7545, 0, 0.5], ["Si", "1a", 0, 0, 0], ["Si", "2d", "1/3", "2/3", 0.5]], "relaxed_in": "r²SCAN", "starting_structure": "a calculated one from the Materials Project"}, "ground_state": {"method": "r²SCAN", "program": "our DFT code", "energy_above_hull_meV_per_atom": 12, "magnetic_order": "none"}, "repeats": [{"of": "harmonic phonons", "report": ["Where the record gives no value, any figure that this repeat has for it isn't a value either.", "VASP repeated the harmonic phonons with r²SCAN, on our DFT code's structure, at all its wavevectors.", "Stability of the harmonic phonons in r²SCAN: there are imaginary modes at 2 of the 4 wavevectors that were calculated. The lowest mode is 85i cm⁻¹ at L. It has 62% of its kinetic energy on Ru, 25% on Hf and 14% on Si. Si moves furthest. So the crystal would distort at 0 K, unless zero-point motion prevents it. Heat can make such a structure stable, which harmonic phonons can't show.", "At Γ the optical modes are at 95, 102 (×2), 120, 127 (×2), 144, 153 (×2), 155 (×2), 190, 226 (×2), 255, 339, 357 (×2), 358, 375 (×2), 381 (×2) and 404 cm⁻¹. The whole spectrum's top is 418 cm⁻¹.", "On the zone's boundary, where a wave doubles the cell, the lowest mode at each point is 85i cm⁻¹ at L, 51i cm⁻¹ at A and 79 cm⁻¹ at M.", "The following don't count as values, since they need every mode to be real. With every imaginary mode, which is 2.5% of all, taken as a real one of the same size, the sums over the zone give a mean frequency of 215 cm⁻¹, a zero-point energy of 39.9 meV per atom, and at 298 K an entropy of 30.0 and a heat capacity of 22.4 J/(K·mol of atoms). The lowest gap in the spectrum runs from 190 to 203 cm⁻¹.", "For this check both codes moved the atoms by about 0.025 Å, and not the first run's 0.003, so our test by energy that the electrons kept their state is looser. VASP's energy at rest isn't tested, since the codes' energies can't be compared.", "VASP repeated the forces on our DFT code's structure. VASP finds a mode of 85i cm⁻¹ at L, so it gives no value that needs every mode to be real."], "run_times": {"this_calculation": ["Our DFT code, r²SCAN single point, 28 runs: from 17 s (9 atoms, 576 k-points) to 2.0 min (18 atoms, 288 k-points) on 16 vCPUs, summing to 29 min.", "phonopy, phonon spectrum and thermal properties from given force constants (9 atoms): 2 s on 4 vCPUs (AMD EPYC)."]}}], "notes_on_the_results": {"notes": ["The imaginary modes weren't calculated again with more k-points, although too few can make one where the bands are steep.", "There are imaginary modes at 2 of the 4 wavevectors that were calculated. The lowest calculated mode is 84i cm⁻¹ at L. It has 62% of its kinetic energy on Ru, 25% on Hf and 14% on Si. Si moves furthest. So the crystal, as calculated, would distort at 0 K, unless zero-point motion prevents it. Heat can make such a structure stable, which harmonic phonons can't show.", "The sums over the modes don't count as values, since they need every mode to be real. With every imaginary mode, which is 2.5% of all, taken as a real one of the same size, the sums over the zone give a mean frequency of 214 cm⁻¹, a zero-point energy of 39.9 meV per atom, and at 298 K an entropy of 30.0 and a heat capacity of 22.4 J/(K·mol of atoms). The lowest gap in the spectrum runs from 189 to 203 cm⁻¹.", "The remaining notes are on the crystal's structure and ground state.", "The crystal lies 12 meV per atom above another structure of this formula, one from the Materials Project in space group Ima2."]}, "run_times": {"this_property": ["Our DFT code, r²SCAN single point (9 atoms, 576 k-points): 23 s on 4 vCPUs (AMD EPYC).", "Our DFT code, r²SCAN single point, 28 runs: from 15 s (9 atoms, 576 k-points) to 1.8 min (18 atoms, 288 k-points) on 16 vCPUs, summing to 28 min.", "phonopy, phonon spectrum and thermal properties from given force constants (9 atoms): 2 s on 4 vCPUs (AMD EPYC).", "phonopy, phonon density of states from given force constants (9 atoms): 2 s on 4 vCPUs (AMD EPYC).", "phonopy, phonon dispersion from given force constants (9 atoms): 1 s on 4 vCPUs (AMD EPYC).", "Together these used 7.6 vCPU-hours."]}}